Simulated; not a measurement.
{"formula": "C16H10N4O4PbS2", "space_group": "P2/c", "property": "Bader charges", "method": {"name": "r²SCAN+rVV10, with Bader's analysis of the density", "program": "our DFT code", "known_error": "In our tests on over 100 crystals, our DFT code's and VASP's mean charges of an element differed by 0.01 e in the median, and by about 0.3 e at most, in perchlorates, where our DFT code's match a calculation with all the electrons."}, "notes": ["Sites are numbered by element in the order of the structure's list, and are given only where an element's atoms differ by 0.05 e or more.", "A Bader charge is not an oxidation state: in a salt it's usually smaller, and in an alloy it also counts how the atoms share the space.", "Our own script averages the atoms' charges, and gives any maximum of the density on a bond between two like atoms of a non-metal or metalloid to those atoms.", "The values leave out spin–orbit coupling.", "The remaining notes are on the crystal's structure and ground state.", "In a crystal of molecules, the gap in r²SCAN+rVV10 was typically 35 to 45% narrower than by G₀W₀ in our tests."], "structure": {"cell": {"a": 10.93, "b": 4.741, "c": 15.47, "beta": 99.66}, "sites": [["Pb", "2e", 0, -0.0037, 0.25], ["C", "4g", 0.1411, 0.3997, 0.1817], ["C", "4g", 0.156, 0.2484, 0.5652], ["C", "4g", 0.2117, 0.3853, 0.6423], ["C", "4g", 0.2235, 0.0456, 0.5301], ["C", "4g", 0.3341, 0.3184, 0.6808], ["C", "4g", 0.3277, 0.3265, 0.9578], ["C", "4g", 0.3466, 0.0249, 0.0686], ["C", "4g", 0.4015, 0.1169, 0.6446], ["O", "4g", 0.0315, 0.3357, 0.144], ["O", "4g", 0.187, 0.2828, 0.254], ["N", "4g", 0.3574, 0.4716, 0.406], ["N", "4g", 0.4022, 0.2301, 0.0273], ["H", "4g", 0.0627, 0.3043, 0.5345], ["H", "4g", 0.2953, 0.3987, 0.3544], ["H", "4g", 0.3758, 0.4308, 0.7393], ["H", "4g", 0.4424, 0.3748, 0.4251], ["H", "4g", 0.4964, 0.0674, 0.6735], ["S", "4g", 0.1793, 0.1651, 0.9383]], "relaxed_in": "r²SCAN+rVV10", "starting_structure": "a measured one from the Crystallography Open Database"}, "values": {"mean_charges_e": {"Pb": 1.38, "C": 0.38, "O": -1.25, "N": -1.33, "H": 0.25, "S": 0.17}, "charges_of_unlike_sites_e": {"C1": 1.61, "C2": 0.01, "C3": -0.02, "C4": -0.21, "C5": -0.02, "C6": 1.16, "C7": 0.52, "C8": 0.0, "N1": -1.36, "N2": -1.3, "H1": 0.11, "H2": 0.51, "H3": 0.07, "H4": 0.52, "H5": 0.06}, "mean_basin_volumes_Å3": {"Pb": 24.7, "C": 8.9, "O": 16.2, "N": 15.6, "H": 4.7, "S": 24.1}}, "ground_state": {"method": "r²SCAN+rVV10", "program": "our DFT code", "energy_above_hull_meV_per_atom": 180, "magnetic_order": "none"}, "run_times": {"this_property": ["Our DFT code, r²SCAN+rVV10 single point with Bader charges (74 atoms, 48 k-points): 56 s on 16 vCPUs (Intel Xeon)."]}}